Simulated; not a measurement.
{"formula": "Zr2Ti2SbAs", "space_group": "I4mm", "property": "relaxed structure and formation energy", "method": {"name": "r²SCAN", "program": "dft", "known_error": "On compounds other than oxides and halides in our tests, it missed measured formation enthalpies by 0.06 eV per atom and volumes by 1.6% on average. Its competing phases and elements may have used any of our builds. Put on one zero, their energies agreed within 0.13 meV per atom in nine of ten, but about one magnetic run in fifty ended in another state."}, "notes": ["A learned potential took the relaxation's first steps, and DFT finished it. No distortion of lower symmetry was looked for, except any that an order of spins or orbitals brings, so the crystal may be unstable against one.", "The values with spin–orbit coupling rest on a further run, with no atom moved. All the others leave it out.", "The hull is built from a list of measured and predicted phases of these elements, in the same method. Most of those were relaxed by a learned potential and then loosely by DFT, which in a few left the potential's cell as it was.", "In our tests the cohesive energies of 22 transition metals missed by 0.4 eV per atom on average, and a compound carries its elements' errors in proportion.", "The states at the Fermi level are averaged over about 0.1 eV.", "A label such as Zr1 counts that element's sites, in the structure's order.", "Our list of phases has no other structure of this formula, so none was compared."], "caution": "Some of these results are doubtful; see the notes after them.", "values": {"formation_energy_eV_per_atom": -0.893, "energy_above_hull_meV_per_atom": 21, "cohesive_energy_eV_per_atom": 5.25, "band_gap_eV": 0.0, "states_at_fermi_level_per_eV_per_atom": 0.52, "unenhanced_sommerfeld_coefficient_mJ_per_K2_per_mol_of_atoms": 1.22, "density_g_per_cm3": 6.87, "volume_Å3_per_atom": 19.14, "magnetic_order": "none", "list_of_orders": [{"order": "parallel spins (0.2 μB on Ti)", "energy_meV_per_magnetic_atom": -4.1}, {"order": "spins opposed in none of the Ti–Ti pairs at 2.74 Å and all at 7.65 Å (0.2 μB on Ti)", "energy_meV_per_magnetic_atom": -3.9}, {"order": "no moments", "energy_meV_per_magnetic_atom": 0}], "formation_energy_with_spin_orbit_eV_per_atom": -0.893, "band_gap_with_spin_orbit_eV": 0.0, "states_at_fermi_level_with_spin_orbit_per_eV_per_atom": 0.52, "dimensions_of_bonding": 3, "is_polar": true, "nearest_neighbours_Å": {"Ti–As": 2.71, "Ti–Sb": 2.83, "Zr–As": 2.83}, "neighbours": {"Zr1": "4 As at 2.83 Å, 1 Sb at 3.00 Å, 4 Ti at 3.24 Å and 4 Zr at 3.47 Å", "Zr2": "1 As at 2.83 Å, 4 Sb at 2.87 Å, 4 Zr at 3.47 Å and 4 Ti at 3.51 Å", "Ti": "2 As at 2.71 Å, 4 Ti at 2.74 Å, 2 Sb at 2.83 Å and 4 Zr (2 at 3.24 and 2 at 3.51 Å)", "Sb": "4 Ti at 2.83 Å and 5 Zr (4 at 2.87 and 1 at 3.00 Å)", "As": "4 Ti at 2.71 Å and 5 Zr at 2.83 Å"}, "shortest_distances_of_other_pairs_Å": {"Sb–Sb": 3.87}, "lowest_mixture_of_other_formulas": [{"formula": "ZrTiAs", "space_group": "I4/mmm", "share_of_atoms": 0.5, "formation_energy_eV_per_atom": -1.1, "structure_is_from": "the Materials Project"}, {"formula": "ZrTiSb", "space_group": "I4/mmm", "share_of_atoms": 0.5, "formation_energy_eV_per_atom": -0.729, "structure_is_by_analogy": true}], "energy_above_that_mixture_meV_per_atom": 21}, "structure": {"cell": {"a": 3.874, "c": 15.305}, "sites": [["Zr", "2a", 0, 0, 0], ["Zr", "2a", 0, 0, 0.3607], ["Ti", "4b", 0, 0.5, 0.1693], ["Sb", "2a", 0, 0, 0.804], ["As", "2a", 0, 0, 0.5454]], "relaxed_in": "r²SCAN", "before_relaxation": {"source": "a calculated one from the Open Quantum Materials Database", "space_group": "I4mm", "cell": {"a": 3.876, "c": 15.344}, "sites": [["Zr", "2a", 0, 0, 0], ["Zr", "2a", 0, 0, 0.3608], ["Ti", "4b", 0, 0.5, 0.169], ["Sb", "2a", 0, 0, 0.8039], ["As", "2a", 0, 0, 0.5453]]}}, "notes_on_the_results": {"notes": ["Through its 4 As, Zr1 shares edges with 4 Zr, and corners with 8 Zr (Zr–As–Zr 76 to 152°). Through its 1 As, Zr2 shares corners with 4 Zr (Zr–As–Zr 76°). That count leaves out Ti and Sb.", "The formation energy is relative to ω-Zr (lower in r²SCAN than its usual form), ω-Ti (lower in r²SCAN than its usual form), rhombohedral Sb and black As (not its usual form).", "This is the lowest state found from nine collinear starts. The list's distances and energies, per Ti, are from rougher runs with fewer k-points, on the structure relaxed from parallel spins. With the two compared states relaxed and with the full k-points, the lowest of them loses its moments."]}, "run_times": {"relaxation_and_ground_state": ["The learned potential PET-MAD, first guess at the structure, which DFT may not use (6 atoms): 17 s on 4 vCPUs (AMD EPYC).", "r²SCAN single point, 12 runs: from 7 s (6 atoms, 400 k-points, light settings) to 45 s (12 atoms, 196 k-points, spin-polarised, light settings) on 4 vCPUs (AMD EPYC), summing to 3.6 min.", "r²SCAN single point, 7 runs (12 atoms, spin-polarised): from 13 s (200 k-points, light settings) to 31 s (392 k-points) on 16 vCPUs (AMD EPYC), summing to 2.5 min.", "r²SCAN relaxation (6 atoms, 400 k-points, 5 steps): 17 s on 4 vCPUs (AMD EPYC).", "r²SCAN single point with band energies (6 atoms, 400 k-points, bands at 172 k-points): 22 s on 4 vCPUs (AMD EPYC).", "r²SCAN single point with density of states (6 atoms, 243 k-points, 1,944-point k-mesh for the density of states): 19 s on 4 vCPUs (AMD EPYC).", "r²SCAN+SOC single point with density of states (6 atoms, 243 k-points, 1,944-point k-mesh for the density of states): 32 s on 16 vCPUs (Intel Xeon).", "Together these used 68 vCPU-minutes."]}}